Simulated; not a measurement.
{"what": "Decomposition of Co(iPr-amd)2 in the gas", "formula": "CoC16H34N4", "abbreviations": {"iPr-amd": "N,N'-diisopropylacetamidinate, C8H17N2"}, "about": "The first step by which one uncharged molecule falls into two, in the gas, which competes with atomic layer deposition. Routes of several steps, chains of radicals, reactions between molecules and those on surfaces weren't searched, and any of them can be far faster. The molecule is a precursor, a co-reactant or a possible by-product of a cycle that deposits a conductor, and may never have been made. Formulas show which atoms are joined, and no multiple bonds.", "method": {"program": "The DFT code, in Gaussian basis sets, with all electrons and scalar relativity (X2C), but for the values that are marked as in plane waves.", "search": "The learned potential OrbMol-v2 searched each species' shapes, conformers and spins. It also ranked the breaking of every bond outside a ring, and the usual eliminations, in which an atom or group moves through a ring of up to six to another that then leaves. It sought the saddles of up to six with low products. DFT followed the loss of each ligand from a metal, and what the potential found likeliest of the rest. Retro-ene steps, those that break two bonds of a ring, and most within one alkyl group weren't searched.", "structures": "The lowest few forms of each low spin, and the saddles, were relaxed in PBE0-D3(BJ), which also gave the harmonic vibrations. That used x2c-TZVPPall on C and H, and the energies' basis on other atoms.", "energies": "Single points on those structures, each with a search for lower electronic states, in x2c-TZVPPall (quadruple zeta from K on) with added diffuse functions, and with no counterpoise correction. Open shells are unrestricted, and so is a singlet where that lowers it. Each species has the spin that is lowest in ωB97M-V, which is the main method, and a saddle has the molecule's. ωB97M(2) is a double hybrid, which can fail badly for a partly filled d shell.", "plane_waves": "Four functionals that are used on metals' surfaces are shown for comparison, and enter no rate. They are PAW single points on the same structures and spins, with 10 Å or more between periodic images, and cutoffs centred on 510 or 570 eV. RPBE has no dispersion, and optB88-vdW is close kin to rev-vdW-DF2, so their agreement shows little.", "thermal_terms": "An ideal gas of rigid rotors with unscaled harmonic vibrations, in one conformer. The entropy of modes under about 100 cm⁻¹ is damped by Grimme's formula. All the methods share these terms, and the spin–orbit shift.", "charges_and_bond_orders": "Intrinsic charges come from the DFT code's own form of intrinsic atomic orbitals, and bond orders are Wiberg–Mayer indices in similar orbitals.", "rates": "A channel with a saddle has transition-state theory's rate, with no tunnelling. One without is a rough ceiling, as no path was calculated: the equilibrium constant, times the rate at which its products would rejoin at every collision of hard spheres 5 Å across. That ceiling and kT/h cap every channel. A barrier to rejoining, a change of spin or the need to line up can make the real rate lower by powers of ten. Each is then slowed to 100 Pa of N2 by Lindemann and Hinshelwood's formula, with strong collisions and harmonic states. They're forward rates alone, and an error of 10 kJ/mol changes one 8-fold at 300 °C. The shared entropies' error can be tenfold too, and isn't in the spread."}, "check_against_measurements": "A check on 9 measured activation energies (of β-hydride elimination from alkyls of B, Al and Ga, and of the decay of SiH4, Si2H6 and GeH4) missed its marks, as only 5 gave a saddle in PBE0. With ωB97M-V added for such saddles, 9 of the same cases give one, and ωB97M-V is off by a mean of 10 kJ/mol (6.3%), and most on Si2H6, whose saddle lies under its products. Its changes between like molecules are 83% off, and too few are clear for a verdict. On 36 measured main-group bond enthalpies (nearly all to H, halogens or alkyls, and none of them to Ga or In), ωB97M-V is off by a mean of 10 kJ/mol (3.1%), and passes the marks that were set beforehand. On 30 measured transition metals' bond enthalpies (nearly all to F, Cl or methyl, and none of them to Zr or Hf), ωB97M-V is off by a mean of 18 kJ/mol (4.8%), and passes the marks that were set beforehand. Those had too few cases like this molecule's fastest channel to check it. Against 5 measured rates of silanes' and aluminium alkyls' eliminations at high pressure, the rates were off by a mean factor of 18.1 in ωB97M-V, 19.8 in PBE0-D3(BJ) and 86.0 in r²SCAN-D4. As free-energy barriers, in ωB97M-V, 8 differences between them of over 0.2 eV (0.68 on average) were 29% off, and 100% had the right sign. So ωB97M-V missed our pass mark (tenfold, with differences under 50% off and 85% right in sign). No transition metal's rate was checked, nor the slowing at low pressure.", "searched": {"starts_of_the_molecule": 106, "channels_ranked_by_the_learned_potential": 15, "saddles_sought": 5, "saddles_that_it_found": 5}, "doubts": ["Some of these results are doubtful; see the notes after them."], "channels": [{"reaction": "Co(iPr-amd)2 → CoH(iPr-amd) + CH3CH(CH3)NC(CH3)NC(CH3)CH3", "how": "H moves from C to Co through a ring of 4 atoms, and the bond between that Co and N breaks", "products_less_the_molecule": {"enthalpy_at_298_K_kJ_per_mol": {"ωB97M-V": 241.0, "PBE0-D3(BJ)": 246.6, "r²SCAN-D4": 242.7, "ωB97M(2)": 249.5}, "agreement": "They agree on its sign, and span 8 kJ/mol, or 4% of ωB97M-V's.", "the_same_in_plane_waves": {"rev-vdW-DF2": 226.2, "r²SCAN+rVV10": 245.2, "optB88-vdW": 229.6, "RPBE": 170.0}, "PBE0-D3(BJ)_entropy_at_298_K_and_1_bar_J_per_mol_K": 212}, "saddle": {"notes": "It's the lowest of 40 tries with the learned potential, refined in PBE0-D3(BJ). Only the potential's own saddle, which lies close by, was followed downhill to both sides. In ωB97M-V's enthalpy it lies below the separate products.", "over_the_molecule": {"enthalpy_at_298_K_kJ_per_mol": {"ωB97M-V": 158.5, "PBE0-D3(BJ)": 154.9, "r²SCAN-D4": 141.9, "ωB97M(2)": 160.3}, "agreement": "They agree on its sign, and span 18 kJ/mol, or 12% of ωB97M-V's.", "the_same_in_plane_waves": {"rev-vdW-DF2": 136.2, "r²SCAN+rVV10": 141.7, "optB88-vdW": 131.8, "RPBE": 159.3}, "PBE0-D3(BJ)_entropy_at_298_K_and_1_bar_J_per_mol_K": -22}, "in_PBE0-D3(BJ)": {"imaginary_wavenumber_cm⁻¹": 441, "breaking": [{"bond": "C–H", "length_Å": 1.904, "PBE0_order": 0.22}, {"bond": "Co–N", "length_Å": 2.742, "PBE0_order": 0.07}], "forming": [{"bond": "Co–H", "length_Å": 1.631, "PBE0_order": 0.44}], "atoms_Å": "Co 0.000 0.000 0.000; C -1.621 -2.386 3.079; H -1.071 -2.356 4.016; H -1.534 -3.381 2.641; H -2.678 -2.207 3.291; C -1.094 -1.321 2.167; N -0.189 -0.461 2.696; C -0.289 0.837 2.581; H -0.036 1.427 0.789; C -1.628 1.523 2.610; H -1.945 1.591 3.658; H -2.378 0.964 2.056; H -1.561 2.528 2.201; C 0.872 1.643 3.077; H 0.863 2.647 2.658; H 0.793 1.720 4.167; H 1.811 1.151 2.836; N -1.362 -1.224 0.907; C -2.260 -2.143 0.231; H -2.837 -2.712 0.967; C -1.461 -3.116 -0.624; H -0.784 -3.712 -0.011; H -0.862 -2.565 -1.352; H -2.129 -3.791 -1.163; C -3.234 -1.336 -0.612; H -3.921 -1.995 -1.146; H -2.687 -0.742 -1.347; H -3.819 -0.656 0.008; C 2.430 -1.241 -2.851; H 2.522 -2.328 -2.833; H 3.426 -0.829 -2.675; H 2.101 -0.942 -3.843; C 1.480 -0.787 -1.783; N 1.706 -0.977 -0.494; C 2.805 -1.736 0.038; H 3.633 -1.766 -0.683; C 2.381 -3.173 0.328; H 1.571 -3.173 1.061; H 3.210 -3.759 0.732; H 2.018 -3.665 -0.576; C 3.310 -1.066 1.305; H 3.636 -0.046 1.096; H 2.504 -1.023 2.042; H 4.147 -1.618 1.738; N 0.337 -0.156 -2.015; C -0.101 0.289 -3.313; H 0.760 0.603 -3.920; C -0.834 -0.812 -4.074; H -1.161 -0.464 -5.058; H -0.196 -1.686 -4.215; H -1.716 -1.131 -3.515; C -0.992 1.507 -3.138; H -1.334 1.888 -4.102; H -1.871 1.248 -2.542; H -0.459 2.300 -2.613"}}, "forward_rate_at_300_°C": {"log10_per_s_in_100_Pa_of_N2": {"ωB97M-V": -2.3, "PBE0-D3(BJ)": -2.0, "r²SCAN-D4": -0.9, "ωB97M(2)": -2.5}, "in_ωB97M-V": {"at_high_pressure": {"log10_per_s": -2.3, "Arrhenius_energy_kJ_per_mol": 167, "log10_of_the_prefactor_per_s": 13.0}, "log10_of_the_share_of_10_Pa_of_this_reactant_that_this_step_alone_would_split_at_equilibrium": -3.2}}}, {"reaction": "Co(iPr-amd)2 → Co(iPr-amd)(CH3) + CH3CH(CH3)NC(CH3)NCHCH3", "how": "C moves from C to Co through a ring of 4 atoms, and the bond between that Co and N breaks", "products_less_the_molecule": {"enthalpy_at_298_K_kJ_per_mol": {"ωB97M-V": 242.5, "PBE0-D3(BJ)": 249.2, "r²SCAN-D4": 242.7, "ωB97M(2)": 249.5}, "agreement": "They agree on its sign, and span 7 kJ/mol, or 3% of ωB97M-V's.", "the_same_in_plane_waves": {"rev-vdW-DF2": 227.1, "r²SCAN+rVV10": 245.9, "optB88-vdW": 229.7, "RPBE": 157.2}, "PBE0-D3(BJ)_entropy_at_298_K_and_1_bar_J_per_mol_K": 222}, "saddle": {"notes": "It's the lowest of 40 tries with the learned potential, refined in PBE0-D3(BJ). Only the potential's own saddle, which lies close by, was followed downhill to both sides. In ωB97M-V's enthalpy it lies below the separate products.", "over_the_molecule": {"enthalpy_at_298_K_kJ_per_mol": {"ωB97M-V": 213.2, "PBE0-D3(BJ)": 209.0, "r²SCAN-D4": 188.7, "ωB97M(2)": 212.6}, "agreement": "They agree on its sign, and span 24 kJ/mol, or 11% of ωB97M-V's.", "the_same_in_plane_waves": {"rev-vdW-DF2": 186.6, "r²SCAN+rVV10": 187.7, "optB88-vdW": 182.5, "RPBE": 214.3}, "PBE0-D3(BJ)_entropy_at_298_K_and_1_bar_J_per_mol_K": -24}, "in_PBE0-D3(BJ)": {"imaginary_wavenumber_cm⁻¹": 322, "breaking": [{"bond": "C–C", "length_Å": 2.127, "PBE0_order": 0.5}, {"bond": "Co–N", "length_Å": 2.413, "PBE0_order": 0.11}], "forming": [{"bond": "Co–C", "length_Å": 2.105, "PBE0_order": 0.28}], "atoms_Å": "Co 0.000 0.000 0.000; C -3.272 1.177 1.885; H -3.100 1.217 2.962; H -4.133 0.542 1.694; H -3.515 2.190 1.558; C -2.045 0.687 1.175; N -0.851 1.233 1.349; C -0.614 2.435 2.105; H -1.442 2.610 2.804; C 0.662 2.289 2.918; H 1.505 2.119 2.245; H 0.587 1.440 3.600; H 0.859 3.189 3.505; C -0.522 3.643 1.177; H -0.352 4.565 1.740; H 0.310 3.507 0.483; H -1.437 3.759 0.593; N -2.029 -0.322 0.319; C -3.181 -1.121 -0.015; H -3.803 -1.284 0.877; C -2.717 -2.487 -0.490; H -2.122 -2.984 0.277; H -2.095 -2.384 -1.383; H -3.566 -3.125 -0.741; C -4.050 -0.456 -1.078; H -4.927 -1.065 -1.311; H -3.477 -0.318 -1.998; H -4.394 0.527 -0.750; C 2.236 2.673 -1.885; H 2.832 2.405 -2.761; H 2.888 3.153 -1.160; H 1.467 3.374 -2.210; C 1.652 1.436 -1.276; N 2.180 1.028 -0.106; C 2.360 -0.294 0.153; H 2.725 -0.876 -0.695; C 0.929 -1.854 0.360; H 0.364 -2.011 1.285; H 1.826 -2.460 0.405; H 0.347 -2.210 -0.500; C 3.046 -0.542 1.468; H 3.995 -0.002 1.465; H 2.446 -0.150 2.288; H 3.243 -1.597 1.646; N 0.630 0.786 -1.751; C -0.078 1.194 -2.947; H 0.604 1.735 -3.613; C -0.567 -0.048 -3.674; H -1.108 0.219 -4.583; H 0.270 -0.694 -3.943; H -1.239 -0.616 -3.028; C -1.239 2.111 -2.584; H -1.805 2.395 -3.474; H -1.911 1.598 -1.893; H -0.887 3.019 -2.093"}}, "forward_rate_at_300_°C": {"log10_per_s_in_100_Pa_of_N2": {"ωB97M-V": -7.3, "PBE0-D3(BJ)": -6.9, "r²SCAN-D4": -5.1, "ωB97M(2)": -7.3}, "in_ωB97M-V": {"at_high_pressure": {"log10_per_s": -7.3, "Arrhenius_energy_kJ_per_mol": 222, "log10_of_the_prefactor_per_s": 12.9}, "log10_of_the_share_of_10_Pa_of_this_reactant_that_this_step_alone_would_split_at_equilibrium": -3.0}}}, {"reaction": "Co(iPr-amd)2 → Co(iPr-amd)(CH3) + CH3CH(CH3)NCNCH(CH3)CH3", "how": "C moves from C to Co, in a form in which a ligand has partly or wholly let go of the metal", "products_less_the_molecule": {"enthalpy_at_298_K_kJ_per_mol": {"ωB97M-V": 242.6, "PBE0-D3(BJ)": 242.3, "r²SCAN-D4": 231.1, "ωB97M(2)": 247.4}, "agreement": "They agree on its sign, and span 16 kJ/mol, or 7% of ωB97M-V's.", "the_same_in_plane_waves": {"rev-vdW-DF2": 220.2, "r²SCAN+rVV10": 235.0, "optB88-vdW": 222.2, "RPBE": 148.9}, "PBE0-D3(BJ)_entropy_at_298_K_and_1_bar_J_per_mol_K": 215}, "saddle": {"notes": "It's the lowest of 40 tries with the learned potential, refined in PBE0-D3(BJ). Only the potential's own saddle, which lies close by, was followed downhill to both sides. At the saddle these bonds of the molecule are already open: Co–N (3.62 Å). So it may join an isomer of the molecule to a complex of the products. The opening's own barrier wasn't calculated, which makes the rate a ceiling for this route, and another molecule's saddle may be of another kind. In ωB97M-V's enthalpy it lies below the separate products.", "over_the_molecule": {"enthalpy_at_298_K_kJ_per_mol": {"ωB97M-V": 236.6, "PBE0-D3(BJ)": 229.4, "r²SCAN-D4": 210.2, "ωB97M(2)": 234.7}, "agreement": "They agree on its sign, and span 26 kJ/mol, or 11% of ωB97M-V's.", "the_same_in_plane_waves": {"rev-vdW-DF2": 202.9, "r²SCAN+rVV10": 211.6, "optB88-vdW": 200.7, "RPBE": 195.1}, "PBE0-D3(BJ)_entropy_at_298_K_and_1_bar_J_per_mol_K": 2}, "in_PBE0-D3(BJ)": {"imaginary_wavenumber_cm⁻¹": 404, "breaking": [{"bond": "C–C", "length_Å": 2.218, "PBE0_order": 0.34}, {"bond": "Co–N", "length_Å": 3.621, "PBE0_order": 0.06}], "forming": [{"bond": "Co–C", "length_Å": 2.128, "PBE0_order": 0.33}], "atoms_Å": "Co 0.000 0.000 0.000; C -1.439 -1.567 -0.056; H -1.061 -1.622 -1.092; H -2.508 -1.365 -0.121; H -1.275 -2.557 0.365; C -1.335 -0.630 1.952; N -0.571 0.389 1.810; C -0.083 1.088 3.004; H -0.925 1.197 3.697; C 1.012 0.281 3.682; H 1.854 0.145 2.999; H 0.644 -0.703 3.976; H 1.373 0.793 4.576; C 0.403 2.458 2.581; H 0.773 3.018 3.441; H 1.217 2.363 1.856; H -0.400 3.028 2.113; N -2.102 -1.241 2.675; C -2.448 -2.631 2.821; H -2.832 -2.987 1.859; C -3.551 -2.761 3.855; H -4.419 -2.166 3.570; H -3.202 -2.411 4.828; H -3.860 -3.803 3.953; C -1.226 -3.456 3.196; H -1.491 -4.511 3.292; H -0.820 -3.116 4.152; H -0.445 -3.364 2.440; C 2.794 0.954 -2.599; H 3.654 0.290 -2.550; H 3.136 1.975 -2.417; H 2.387 0.924 -3.610; C 1.741 0.576 -1.603; N 1.856 -0.402 -0.721; C 3.005 -1.251 -0.553; H 3.448 -1.494 -1.529; C 2.551 -2.556 0.080; H 2.099 -2.358 1.056; H 3.390 -3.239 0.223; H 1.802 -3.047 -0.543; C 4.075 -0.581 0.303; H 4.419 0.350 -0.152; H 3.664 -0.339 1.286; H 4.939 -1.235 0.443; N 0.568 1.189 -1.521; C 0.200 2.348 -2.292; H 0.746 2.357 -3.244; C -1.285 2.283 -2.609; H -1.605 3.151 -3.188; H -1.520 1.380 -3.174; H -1.863 2.259 -1.681; C 0.536 3.633 -1.542; H 0.258 4.517 -2.121; H -0.003 3.659 -0.592; H 1.604 3.690 -1.320"}}, "ceiling_on_the_forward_rate_at_300_°C": {"log10_per_s_in_100_Pa_of_N2": {"ωB97M-V": -8.3, "PBE0-D3(BJ)": -7.7, "r²SCAN-D4": -5.9, "ωB97M(2)": -8.1}, "in_ωB97M-V": {"at_high_pressure": {"log10_per_s": -8.3, "Arrhenius_energy_kJ_per_mol": 242, "log10_of_the_prefactor_per_s": 13.8}, "log10_of_the_share_of_10_Pa_of_this_reactant_that_this_step_alone_would_split_at_equilibrium": -3.3}}}, {"reaction": "Co(iPr-amd)2 → Co(CH3CH(CH3)NC(CH3)NCHCH3)(iPr-amd) + CH3", "how": "a covalent bond breaks", "products_less_the_molecule": {"enthalpy_at_298_K_kJ_per_mol": {"ωB97M-V": 308.0, "PBE0-D3(BJ)": 289.0, "r²SCAN-D4": 242.0, "ωB97M(2)": 293.6}, "agreement": "They agree on its sign, and span 66 kJ/mol, or 21% of ωB97M-V's.", "the_same_in_plane_waves": {"rev-vdW-DF2": 233.7, "r²SCAN+rVV10": 243.2, "optB88-vdW": 229.9, "RPBE": 216.1}, "PBE0-D3(BJ)_entropy_at_298_K_and_1_bar_J_per_mol_K": 144}, "ceiling_on_the_forward_rate_at_300_°C": {"log10_per_s_in_100_Pa_of_N2": {"ωB97M-V": -10.1, "PBE0-D3(BJ)": -8.4, "r²SCAN-D4": -4.1, "ωB97M(2)": -8.8}, "in_ωB97M-V": {"at_high_pressure": {"log10_per_s": -10.1, "Arrhenius_energy_kJ_per_mol": 314, "log10_of_the_prefactor_per_s": 18.5}, "log10_of_the_share_of_10_Pa_of_this_reactant_that_this_step_alone_would_split_at_equilibrium": -8.0}}}, {"reaction": "Co(iPr-amd)2 → Co(iPr-amd) + iPr-amd", "how": "a ligand leaves the metal", "products_less_the_molecule": {"enthalpy_at_298_K_kJ_per_mol": {"ωB97M-V": 412.8, "PBE0-D3(BJ)": 408.7, "r²SCAN-D4": 396.6, "ωB97M(2)": 404.3}, "agreement": "They agree on its sign, and span 16 kJ/mol, or 4% of ωB97M-V's.", "the_same_in_plane_waves": {"rev-vdW-DF2": 362.9, "r²SCAN+rVV10": 399.8, "optB88-vdW": 366.1, "RPBE": 310.4}, "PBE0-D3(BJ)_entropy_at_298_K_and_1_bar_J_per_mol_K": 194}, "ceiling_on_the_forward_rate_at_300_°C": {"log10_per_s_in_100_Pa_of_N2": {"ωB97M-V": -17.4, "PBE0-D3(BJ)": -17.0, "r²SCAN-D4": -15.9, "ωB97M(2)": -16.6}, "in_ωB97M-V": {"at_high_pressure": {"log10_per_s": -17.4, "Arrhenius_energy_kJ_per_mol": 418, "log10_of_the_prefactor_per_s": 20.7}, "log10_of_the_share_of_10_Pa_of_this_reactant_that_this_step_alone_would_split_at_equilibrium": -11.5}}}], "these_channels_together": {"conditions": "10 Pa of the vapour in 100 Pa of N2. In ωB97M-V at 300 °C the fastest is Co(iPr-amd)2 → CoH(iPr-amd) + CH3CH(CH3)NC(CH3)NC(CH3)CH3, which has the rate of its saddle. It's for single molecules, with no oligomer counted.", "fastest_of_them_at_300_°C": "the same in every method", "log10_of_the_forward_rate_per_s": {"100 °C": {"ωB97M-V": -12.8, "PBE0-D3(BJ)": -13.6, "r²SCAN-D4": -13.0, "ωB97M(2)": -14.0}, "200 °C": {"ωB97M-V": -5.5, "PBE0-D3(BJ)": -6.1, "r²SCAN-D4": -5.7, "ωB97M(2)": -6.5}, "300 °C": {"ωB97M-V": -2.3, "PBE0-D3(BJ)": -2.0, "r²SCAN-D4": -0.9, "ωB97M(2)": -2.5}, "400 °C": {"ωB97M-V": 0.0, "PBE0-D3(BJ)": 0.3, "r²SCAN-D4": 1.3, "ωB97M(2)": -0.2}}, "spread_across_methods_in_powers_of_ten": {"100 °C": 1.2, "200 °C": 0.9, "300 °C": 1.5, "400 °C": 1.4}, "°C_at_which_the_forward_rate_reaches_0.01_per_s": {"ωB97M-V": 310, "PBE0-D3(BJ)": 300, "r²SCAN-D4": 275, "ωB97M(2)": 315}, "°C_at_which_Co(iPr-amd)2 → CoH(iPr-amd) + CH3CH(CH3)NC(CH3)NC(CH3)CH3_alone_would_split_1%_of_10_Pa_of_its_reactant_at_equilibrium": {"ωB97M-V": 365, "PBE0-D3(BJ)": 380, "r²SCAN-D4": 370, "ωB97M(2)": 390}}, "species": [{"species": "Co(iPr-amd)2", "spin_in_ωB97M-V": "quartet", "spins_relaxed_in_DFT": ["doublet", "quartet"], "other_low_spins'_electronic_energies_over_it_kJ_per_mol": {"doublet": {"ωB97M-V": 59.7, "PBE0-D3(BJ)": 60.8, "r²SCAN-D4": 37.5, "ωB97M(2)": 22.9}}, "in_PBE0-D3(BJ)": {"ligands": [{"ligand": "iPr-amd", "count": 2, "distances_Å": {"Co–N": [2.011, 2.016]}, "summed_bond_order": 0.69, "intrinsic_charge_e": -0.6}], "centre's_charge_e": {"intrinsic": 1.19, "Bader": 1.22}, "dipole_moment_D": 0.12, "highest_filled_level_eV": -5.37, "orbital_gap_eV": 5.08, "zero_point_energy_kJ_per_mol": 1279.4, "entropy_at_298_K_J_per_mol_K": 775, "atoms_Å": "Co 0.000 0.000 0.000; C -3.002 0.054 2.541; H -2.648 0.247 3.554; H -3.566 -0.875 2.538; H -3.681 0.867 2.274; C -1.853 0.012 1.581; N -0.946 0.971 1.485; C -0.879 2.122 2.346; H -1.878 2.360 2.738; C 0.047 1.862 3.529; H 1.050 1.624 3.166; H -0.301 1.014 4.122; H 0.113 2.735 4.183; C -0.399 3.316 1.536; H -0.320 4.210 2.158; H 0.585 3.104 1.110; H -1.083 3.523 0.712; N -1.617 -0.966 0.721; C -2.477 -2.094 0.483; H -2.909 -2.451 1.429; C -1.644 -3.225 -0.096; H -0.843 -3.504 0.590; H -1.185 -2.907 -1.036; H -2.258 -4.106 -0.294; C -3.623 -1.729 -0.455; H -4.264 -2.591 -0.654; H -3.221 -1.369 -1.405; H -4.239 -0.934 -0.031; C 2.978 0.098 -2.569; H 3.407 -0.896 -2.699; H 3.766 0.745 -2.178; H 2.675 0.478 -3.541; C 1.831 0.053 -1.606; N 1.913 -0.478 -0.397; C 3.066 -1.170 0.114; H 3.977 -0.801 -0.377; C 2.960 -2.669 -0.146; H 2.063 -3.065 0.336; H 3.828 -3.204 0.246; H 2.882 -2.878 -1.215; C 3.191 -0.888 1.602; H 3.305 0.182 1.784; H 2.289 -1.222 2.121; H 4.049 -1.409 2.033; N 0.622 0.539 -1.841; C 0.235 1.290 -3.006; H 0.712 0.873 -3.905; C -1.269 1.164 -3.184; H -1.611 1.720 -4.059; H -1.555 0.117 -3.302; H -1.783 1.555 -2.303; C 0.645 2.753 -2.883; H 0.332 3.329 -3.758; H 0.184 3.193 -1.996; H 1.728 2.850 -2.780"}}, {"species": "Co(iPr-amd)", "spin_in_ωB97M-V": "triplet", "spins_relaxed_in_DFT": ["singlet", "triplet", "quintet"], "other_low_spins'_electronic_energies_over_it_kJ_per_mol": {"quintet": {"ωB97M-V": 24.5, "PBE0-D3(BJ)": 5.7, "r²SCAN-D4": 15.3, "ωB97M(2)": 32.3}, "broken-symmetry singlet": {"ωB97M-V": 63.3, "PBE0-D3(BJ)": 60.1, "r²SCAN-D4": 59.1, "ωB97M(2)": 49.6}}, "in_PBE0-D3(BJ)": {"ligands": [{"ligand": "iPr-amd", "count": 1, "distances_Å": {"Co–N": [1.954, 2.008]}, "summed_bond_order": 0.83, "intrinsic_charge_e": -0.54}], "centre's_charge_e": {"intrinsic": 0.55, "Bader": 0.59}, "atoms_Å": "Co 0.000 0.000 0.000; C 2.933 0.150 -2.536; H 2.636 0.718 -3.419; H 3.169 -0.864 -2.865; H 3.835 0.594 -2.123; C 1.819 0.116 -1.532; N 0.586 -0.277 -1.844; C 0.151 -0.581 -3.183; H 0.997 -0.959 -3.773; C -0.398 0.659 -3.880; H -1.248 1.052 -3.316; H -0.732 0.431 -4.895; H 0.356 1.447 -3.934; C -0.898 -1.678 -3.131; H -0.495 -2.575 -2.659; H -1.756 -1.343 -2.540; H -1.252 -1.936 -4.131; N 1.939 0.449 -0.262; C 3.176 0.784 0.393; H 3.813 1.377 -0.279; C 2.872 1.648 1.604; H 3.788 1.939 2.122; H 2.335 2.550 1.309; H 2.244 1.095 2.308; C 3.950 -0.466 0.798; H 4.878 -0.209 1.314; H 3.340 -1.078 1.468; H 4.199 -1.073 -0.074"}}, {"species": "iPr-amd", "spin_in_ωB97M-V": "doublet", "in_PBE0-D3(BJ)": {"bond_lengths_Å": {"C–H": [1.09, 1.1], "C–C": [1.51, 1.52, 1.53], "C–N": [1.32, 1.33, 1.44]}, "atoms_Å": "C 0.000 0.000 0.000; H 1.055 0.086 0.268; H -0.540 -0.434 0.837; H -0.375 1.010 -0.178; C -0.184 -0.879 -1.209; N 0.316 -0.614 -2.399; C 1.020 0.620 -2.627; H 1.411 1.052 -1.697; C 0.039 1.618 -3.239; H 0.549 2.557 -3.464; H -0.374 1.214 -4.165; H -0.789 1.828 -2.560; C 2.184 0.353 -3.568; H 2.729 1.276 -3.774; H 1.819 -0.057 -4.511; H 2.878 -0.367 -3.132; N -0.921 -1.972 -1.010; C -1.148 -2.871 -2.114; H -0.371 -2.765 -2.876; C -1.168 -4.294 -1.579; H -1.952 -4.409 -0.828; H -1.352 -5.001 -2.390; H -0.214 -4.548 -1.114; C -2.487 -2.502 -2.749; H -3.285 -2.529 -2.004; H -2.443 -1.500 -3.177; H -2.729 -3.211 -3.543"}}, {"species": "Co(CH3CH(CH3)NC(CH3)NCHCH3)(iPr-amd)", "spin_in_ωB97M-V": "broken-symmetry triplet", "spins_relaxed_in_DFT": ["singlet", "triplet", "quintet"], "other_low_spins'_electronic_energies_over_it_kJ_per_mol": {"quintet": {"ωB97M-V": 17.7, "PBE0-D3(BJ)": 17.6, "r²SCAN-D4": 40.8, "ωB97M(2)": 40.8}, "broken-symmetry singlet": {"ωB97M-V": 49.1, "PBE0-D3(BJ)": 66.1, "r²SCAN-D4": 35.5, "ωB97M(2)": -46.4}}, "in_PBE0-D3(BJ)": {"ligands": [{"ligand": "CH3CH(CH3)NC(CH3)NCHCH3", "count": 1, "distances_Å": {"Co–C": [2.061], "Co–N": [1.946]}, "summed_bond_order": 0.85, "intrinsic_charge_e": -0.51}, {"ligand": "iPr-amd", "count": 1, "distances_Å": {"Co–N": [1.971, 2.061]}, "summed_bond_order": 0.67, "intrinsic_charge_e": -0.58}], "centre's_charge_e": {"intrinsic": 1.09, "Bader": 1.1}, "atoms_Å": "Co 0.000 0.000 0.000; C 0.473 2.587 -1.628; H 0.224 3.347 -0.887; H 1.525 2.320 -1.520; H 0.335 3.035 -2.618; C -0.408 1.391 -1.465; H -0.090 0.504 -2.058; N -1.749 1.585 -1.399; C -2.456 0.533 -1.009; C -3.920 0.539 -1.317; H -4.527 0.295 -0.444; H -4.195 1.525 -1.684; H -4.151 -0.194 -2.094; N -1.857 -0.457 -0.359; C -2.591 -1.630 0.081; H -3.475 -1.776 -0.549; C -3.046 -1.453 1.524; H -3.602 -2.327 1.870; H -3.682 -0.574 1.633; H -2.176 -1.319 2.172; C -1.705 -2.855 -0.060; H -2.230 -3.753 0.272; H -1.394 -2.995 -1.096; H -0.805 -2.742 0.549; C 3.474 -0.484 1.761; H 4.258 -0.102 1.104; H 3.516 0.072 2.695; H 3.698 -1.531 1.964; C 2.139 -0.344 1.095; N 1.237 0.577 1.422; C 1.410 1.599 2.422; H 1.884 1.171 3.317; C 2.285 2.745 1.924; H 3.277 2.392 1.640; H 1.828 3.208 1.047; H 2.404 3.511 2.695; C 0.038 2.108 2.829; H -0.575 1.294 3.219; H 0.116 2.883 3.593; H -0.477 2.530 1.962; N 1.733 -1.111 0.102; C 2.532 -2.160 -0.477; H 3.600 -1.929 -0.358; C 2.267 -3.506 0.190; H 2.456 -3.460 1.264; H 1.224 -3.796 0.047; H 2.900 -4.289 -0.236; C 2.242 -2.234 -1.967; H 2.473 -1.285 -2.453; H 2.826 -3.022 -2.446; H 1.182 -2.445 -2.129"}}, {"species": "CH3", "spin_in_ωB97M-V": "doublet", "in_PBE0-D3(BJ)": {"bond_lengths_Å": {"C–H": [1.08]}, "atoms_Å": "C 0.000 0.000 0.000; H 0.208 0.568 0.894; H -0.318 -1.029 0.076; H 0.110 0.460 -0.970"}}, {"species": "Co(iPr-amd)(CH3)", "spin_in_ωB97M-V": "quartet", "spins_relaxed_in_DFT": ["doublet", "quartet"], "other_low_spins'_electronic_energies_over_it_kJ_per_mol": {"broken-symmetry doublet": {"ωB97M-V": 67.2, "PBE0-D3(BJ)": 67.7, "r²SCAN-D4": 40.7, "ωB97M(2)": 43.1}}, "in_PBE0-D3(BJ)": {"ligands": [{"ligand": "CH3", "count": 1, "distances_Å": {"Co–C": [1.975]}, "summed_bond_order": 0.66, "intrinsic_charge_e": -0.56}, {"ligand": "iPr-amd", "count": 1, "distances_Å": {"Co–N": [1.994, 2.02]}, "summed_bond_order": 0.7, "intrinsic_charge_e": -0.57}], "centre's_charge_e": {"intrinsic": 1.14, "Bader": 1.07}, "atoms_Å": "Co 0.000 0.000 0.000; C 0.811 1.597 0.833; H 0.846 2.455 0.155; H 0.280 1.917 1.736; H 1.843 1.376 1.130; C -1.393 -2.465 -2.715; H -0.719 -2.579 -3.560; H -1.565 -3.444 -2.266; H -2.354 -2.105 -3.088; C -0.853 -1.506 -1.700; N -1.426 -1.292 -0.520; C -2.573 -2.020 -0.036; H -3.188 -2.347 -0.885; C -2.150 -3.256 0.749; H -1.549 -2.961 1.612; H -1.545 -3.927 0.136; H -3.018 -3.812 1.110; C -3.422 -1.098 0.824; H -4.302 -1.618 1.207; H -2.840 -0.740 1.677; H -3.751 -0.229 0.252; N 0.236 -0.775 -1.851; C 1.052 -0.720 -3.037; H 1.132 -1.720 -3.486; C 2.451 -0.279 -2.645; H 2.889 -0.975 -1.928; H 3.103 -0.225 -3.519; H 2.417 0.708 -2.179; C 0.454 0.223 -4.075; H -0.545 -0.100 -4.374; H 0.371 1.229 -3.657; H 1.080 0.271 -4.970"}}, {"species": "CH3CH(CH3)NC(CH3)NCHCH3", "spin_in_ωB97M-V": "singlet", "in_PBE0-D3(BJ)": {"bond_lengths_Å": {"C–H": [1.09, 1.1], "C–C": [1.49, 1.5, 1.52], "C–N": [1.26, 1.27, 1.41, 1.45]}, "atoms_Å": "C 0.000 0.000 0.000; H -0.895 0.012 0.628; H 0.660 0.785 0.380; H -0.274 0.222 -1.030; C 0.673 -1.321 0.089; H 0.992 -1.641 1.091; N 0.880 -2.044 -0.923; C 1.519 -3.289 -0.803; C 0.591 -4.431 -0.542; H -0.204 -4.449 -1.290; H 0.112 -4.317 0.434; H 1.147 -5.365 -0.570; N 2.756 -3.485 -0.983; C 3.634 -2.363 -1.262; H 3.065 -1.500 -1.633; C 4.347 -1.955 0.019; H 5.073 -1.163 -0.178; H 3.638 -1.593 0.767; H 4.874 -2.812 0.443; C 4.628 -2.785 -2.330; H 4.110 -3.079 -3.244; H 5.311 -1.968 -2.568; H 5.211 -3.641 -1.983"}}, {"species": "CoH(iPr-amd)", "spin_in_ωB97M-V": "quartet", "spins_relaxed_in_DFT": ["doublet", "quartet"], "other_low_spins'_electronic_energies_over_it_kJ_per_mol": {"broken-symmetry doublet": {"ωB97M-V": 69.4, "PBE0-D3(BJ)": 71.9, "r²SCAN-D4": 45.7, "ωB97M(2)": 45.2}}, "in_PBE0-D3(BJ)": {"ligands": [{"ligand": "iPr-amd", "count": 1, "distances_Å": {"Co–N": [1.998, 2.007]}, "summed_bond_order": 0.69, "intrinsic_charge_e": -0.57}, {"ligand": "H", "count": 1, "distances_Å": {"Co–H": [1.584]}, "summed_bond_order": 0.67, "intrinsic_charge_e": -0.49}], "centre's_charge_e": {"intrinsic": 1.06, "Bader": 1.02}, "atoms_Å": "Co 0.000 0.000 0.000; C 0.932 2.463 2.901; H 0.339 2.243 3.791; H 0.704 3.487 2.604; H 1.984 2.401 3.167; C 0.576 1.506 1.807; N -0.600 1.489 1.205; C -1.659 2.436 1.451; H -1.573 2.827 2.474; C -1.575 3.610 0.483; H -1.670 3.251 -0.545; H -0.618 4.127 0.570; H -2.373 4.332 0.668; C -2.998 1.728 1.332; H -3.824 2.421 1.503; H -3.108 1.300 0.333; H -3.071 0.914 2.054; N 1.390 0.579 1.313; C 2.719 0.301 1.797; H 3.233 1.241 2.043; C 2.685 -0.568 3.049; H 2.133 -0.079 3.854; H 3.695 -0.780 3.408; H 2.190 -1.516 2.830; C 3.510 -0.374 0.690; H 4.528 -0.594 1.015; H 3.559 0.262 -0.195; H 3.033 -1.316 0.406; H -0.793 -1.017 -0.921"}}, {"species": "CH3CH(CH3)NC(CH3)NC(CH3)CH3", "spin_in_ωB97M-V": "singlet", "in_PBE0-D3(BJ)": {"bond_lengths_Å": {"C–H": [1.09, 1.1], "C–C": [1.5, 1.52], "C–N": [1.27, 1.4, 1.45]}, "atoms_Å": "C 0.000 0.000 0.000; H -0.462 -0.066 0.983; H -0.672 0.521 -0.686; H 0.125 -1.014 -0.391; C 1.332 0.688 0.047; C 1.997 0.927 -1.270; H 2.965 1.402 -1.125; H 1.371 1.562 -1.902; H 2.130 -0.016 -1.807; N 1.916 1.063 1.107; C 1.371 0.880 2.382; C 0.721 2.107 2.937; H 0.397 1.919 3.958; H 1.419 2.946 2.915; H -0.139 2.391 2.324; N 1.479 -0.162 3.097; C 2.135 -1.350 2.590; H 2.365 -1.271 1.519; C 3.445 -1.533 3.341; H 3.255 -1.600 4.414; H 4.113 -0.688 3.166; H 3.951 -2.445 3.018; C 1.211 -2.539 2.799; H 0.273 -2.408 2.255; H 0.971 -2.644 3.859; H 1.683 -3.461 2.454"}}, {"species": "CH3CH(CH3)NCNCH(CH3)CH3", "spin_in_ωB97M-V": "singlet", "in_PBE0-D3(BJ)": {"bond_lengths_Å": {"C–H": [1.09], "C–C": [1.52], "C–N": [1.22, 1.46]}, "atoms_Å": "C 0.000 0.000 0.000; H 0.847 -0.368 0.582; H -0.775 -0.768 0.000; H -0.397 0.886 0.503; C 0.435 0.342 -1.413; H 0.842 -0.559 -1.884; C 1.512 1.412 -1.435; H 1.145 2.328 -0.966; H 1.800 1.646 -2.459; H 2.395 1.076 -0.889; N -0.668 0.769 -2.263; C -1.833 0.888 -1.935; N -3.032 0.934 -1.743; C -3.790 2.076 -1.250; H -4.517 2.312 -2.033; C -2.928 3.299 -0.999; H -3.544 4.143 -0.684; H -2.382 3.589 -1.898; H -2.200 3.099 -0.207; C -4.555 1.654 -0.008; H -5.213 2.458 0.327; H -5.159 0.769 -0.211; H -3.862 1.415 0.802"}}], "relaxed_again_in_plane_waves": {"method": "From the same search, relaxed in rev-vdW-DF2 with the spin held, and with vibrations by finite differences. Its entropy is harmonic, at 1 bar, with softer modes raised to 50 cm⁻¹.", "species": [{"species": "Co(iPr-amd)2", "in_rev-vdW-DF2": {"spin": "doublet", "entropy_at_298_K_J_per_mol_K": 770, "wavenumbers_cm⁻¹_(imaginary_as_negative)": "27 37 38 45 60 77 89 95 98 103 111 113 121 125 130 148 174 182 200 202 216 226 241 242 252 260 264 269 275 286 292 317 379 384 397 400 419 429 432 446 456 469 490 527 533 533 549 604 615 795 797 814 822 867 867 894 894 896 896 903 913 919 919 921 921 992 993 1001 1001 1035 1041 1108 1108 1111 1111 1127 1132 1150 1151 1158 1160 1170 1186 1300 1302 1302 1304 1319 1322 1337 1337 1342 1342 1343 1343 1348 1350 1356 1356 1366 1366 1394 1418 1426 1427 1428 1428 1429 1429 1430 1431 1437 1438 1438 1439 1448 1451 1452 1456 1456 1458 1463 1469 1480 1507 2901 2901 2910 2910 2938 2939 2942 2942 2943 2944 2946 2947 2947 2948 2997 2998 3005 3005 3005 3006 3008 3009 3010 3011 3022 3023 3033 3033 3035 3035 3045 3046 3048 3049"}, "other_low_spins'_electronic_energies_over_it_kJ_per_mol": {"quartet": {"rev-vdW-DF2": 8.0, "r²SCAN+rVV10": -39.4, "optB88-vdW": 6.8, "RPBE": -29.4}}}]}, "notes_on_the_results": {"doubts": ["In ωB97M-V, Co(CH3CH(CH3)NC(CH3)NCHCH3)(iPr-amd) is a mixture of spins (⟨S²⟩ is 2.57, against 2.00 for a pure triplet), and its energy isn't corrected for that.", "In ωB97M-V the quintet of Co(CH3CH(CH3)NC(CH3)NCHCH3)(iPr-amd) is only 18 kJ/mol higher, which is too little to be sure of its spin.", "The methods disagree on the spin of Co(CH3CH(CH3)NC(CH3)NCHCH3)(iPr-amd): the broken-symmetry singlet is lower in ωB97M(2). Every value is for the triplet."]}, "run_times": ["search over shapes, conformers and spins, with the learned potential OrbMol-v2, 7 runs (26 to 55 atoms): 94 to 1,212 s each on 16 vCPUs (AMD EPYC).", "rev-vdW-DF2 relaxations and vibrations in plane waves, in the DFT code (55 atoms): 4,470 s on 32 vCPUs (AMD EPYC).", "single points in four functionals in plane waves, in the DFT code, 8 runs (51 to 55 atoms): 98 to 252 s each on 32 vCPUs (AMD EPYC, Intel Xeon).", "PBE0-D3(BJ) relaxations and vibrations, in the DFT code, 2 runs (51 to 55 atoms): 3,613 to 5,254 s each on 32 vCPUs (AMD EPYC).", "single points in four functionals, with PBE0's charges and bond orders, in the DFT code, 8 runs (51 to 55 atoms): 673 to 981 s each on 32 vCPUs (AMD EPYC, Intel Xeon).", "survey of the ways to fall apart, with the learned potential OrbMol-v2 (55 atoms): 344 s on 16 vCPUs (AMD EPYC).", "PBE0-D3(BJ) relaxations and vibrations, in the DFT code, 3 runs (28 to 32 atoms): 1,532 to 2,103 s each on 16 vCPUs (AMD EPYC).", "single points in four functionals, with PBE0's charges and bond orders, in the DFT code, 7 runs (28 to 32 atoms): 500 to 773 s each on 16 vCPUs (AMD EPYC).", "single points in four functionals in plane waves, in the DFT code, 6 runs (23 to 32 atoms): 62 to 326 s each on 16 vCPUs (AMD EPYC).", "PBE0-D3(BJ) relaxations and vibrations, in the DFT code, 4 runs (23 to 27 atoms): 104 to 187 s each on 8 vCPUs (AMD EPYC).", "single points in four functionals, with PBE0's charges and bond orders, in the DFT code, 4 runs (23 to 27 atoms): 96 to 127 s each on 8 vCPUs (AMD EPYC).", "single points in four functionals in plane waves, in the DFT code, 2 runs (4 to 27 atoms): 67 to 232 s each on 8 vCPUs (AMD EPYC).", "search over shapes, conformers and spins, with the learned potential OrbMol-v2, 3 runs (4 to 23 atoms): 16 to 74 s each on 4 vCPUs (AMD EPYC).", "PBE0-D3(BJ) relaxations and vibrations, in the DFT code (4 atoms): 8 s on 4 vCPUs (AMD EPYC).", "single points in four functionals, with PBE0's charges and bond orders, in the DFT code (4 atoms): 8 s on 4 vCPUs (AMD EPYC).", "search for a saddle point, with the learned potential OrbMol-v2, 5 runs (55 atoms): 1,482 to 2,139 s each on 16 vCPUs (AMD EPYC).", "single points in four functionals in plane waves, in the DFT code, in which at least one calculation stopped for want of memory, 3 runs (23 to 26 atoms): 66 to 80 s each on 8 vCPUs (AMD EPYC).", "PBE0-D3(BJ) saddle search and vibrations, in the DFT code, 3 runs (55 atoms): 897 to 1,094 s each on 32 vCPUs (AMD EPYC)."]}